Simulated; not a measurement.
{"formula": "Y3Cu4Ge4", "space_group": "Immm", "property": "dilute substitutional solute", "of": {"solute": "As"}, "method": {"name": "r²SCAN supercell, relaxed in a fixed cell and corrected for its strain", "program": "dft", "known_error": "In pure non-magnetic metals, plain r²SCAN missed 22 measured heats of solution by 0.13 eV on average and up to 0.5, 32 changes of volume by 0.6 Å³ and up to 3.8, with transition metals' the worst, and 18 bindings with a vacancy by 0.07 eV and up to 0.2, and all three heats at saturation were 0.3 to 0.7 eV too high; no compound was checked."}, "notes": ["One atom of As took the place of one of Ge or Cu or Y in a supercell of 55 atoms that repeats every 9.9 Å, and the atoms were relaxed in the fixed cell. Each of five unlike sites was calculated.", "An element's sites are numbered in the order in which the structure lists them."], "values": {"replaces": "Ge", "site": ["Ge", "4h", 0, 0.1907, 0.5], "heat_of_solution_from_its_element_eV": -1.28, "chemical_potential_of_the_replaced_atom_for_that_heat_from_its_element_eV": -0.69, "heat_of_solution_at_saturation_eV": 0.63, "change_of_volume_Å3_per_solute_atom": -0.6}, "structure": {"cell": {"a": 4.184, "b": 6.628, "c": 13.88}, "sites": [["Y", "2a", 0, 0, 0], ["Y", "4j", 0.5, 0, 0.3693], ["Cu", "8l", 0, 0.3119, 0.3314], ["Ge", "4h", 0, 0.1907, 0.5], ["Ge", "4i", 0, 0, 0.2169]], "relaxed_in": "r²SCAN", "starting_structure": "a calculated one from the Materials Project"}, "ground_state": {"method": "r²SCAN", "program": "dft", "energy_above_hull_meV_per_atom": 0, "magnetic_order": "none"}, "notes_on_the_results": {"notes": ["Its heat of solution on Ge1 is −1.28 eV, counted from black As (space group Cmce, not its usual form), so dissolving it gives off heat. That is for the growth of the host that favours the solute most, with a chemical potential, counted from the element at 0 K, of −0.69 eV for Ge, in equilibrium with elemental Cu and solid YCuGe (structure by analogy). The heat would be −1.19 eV on Ge2, 1.10 eV on Cu, 2.13 eV on Y2 and 2.21 eV on Y1, in the growth that favours each. So those differences needn't be site preferences. The As prefers the site of Ge1 to that of Cu by 2.71 eV where the host is grown poorest in Ge, the site of Ge1 to that of Cu by 1.71 eV where it is poorest in Cu, and the site of Ge1 to that of Cu by 1.68 eV where it is poorest in Y. At saturation the heat on Ge1 is 0.63 eV, with chemical potentials, counted from the elements at 0 K, of −1.56 eV for As and −0.34 eV for Ge, in equilibrium with elemental Cu, solid YCu₂Ge₂ from the Materials Project and solid YAs from the Materials Project. The higher the heat at saturation, the less dissolves.", "With the As on Ge1, relaxing moves the nearest atoms: 2 Cu by 0.05 Å outwards; 1 Ge by 0.04 Å outwards; 2 Y by under 0.01 Å. The As ends 0.02 Å off the site, and as nearest neighbours has 2 Cu at 2.52 Å, 1 Ge at 2.59 Å and 2 Y at 2.92 Å. By the cell's stress and the host's bulk modulus, each atom of As would shrink the crystal by 0.6 Å³, or 3% of a mean atom's volume. This state has no moments, and no run started with one on the solute.", "On Ge2 the As would change the volume by +0.5 Å³, and has 6 Cu at 2.55 to 2.69 Å and 3 Y at 2.98 Å. On Cu it would change the volume by +10.1 Å³, and has 1 Cu at 2.44 Å, 4 Ge at 2.46 to 3.20 Å and 4 Y at 2.96 to 3.08 Å. On Y2 it would change the volume by +0.1 Å³, ends 0.72 Å off the site, and has 2 Cu at 2.51 Å and 3 Ge at 2.66 Å. On Y1 it would change the volume by +1.0 Å³, ends 0.81 Å off the site, and has 3 Ge at 2.57 to 2.63 Å, 2 Cu at 2.88 to 2.96 Å and 1 Y at 3.03 Å.", "No site between the atoms was calculated. Each cell was relaxed again after the As had been pushed 0.3 Å off its place, so that no symmetry could hold it. That lowered the cell's energy by 0.07 eV for the lone As on Y2 and 0.41 eV for the lone As on Y1, and the results above are for those forms. A lower form may still have been missed. Zero-point motion and the entropy of vibrations are left out."]}, "run_times": {"this_property": ["Choice of a supercell: 3 s on 16 vCPUs (AMD EPYC).", "r²SCAN single point, 17 runs: from 52 s (55 atoms, 18 k-points, spin-polarised) to 6.4 min (55 atoms, 144 k-points) on 16 vCPUs, summing to 41 min.", "r²SCAN relaxation in a fixed cell, 17 runs (55 atoms, 18 k-points): from 25 s to 2.1 min (both of those: 4 steps) on 16 vCPUs, summing to 18 min.", "Together these used 16 vCPU-hours.", "Its runs, timed or not, include those on the perfect crystal, but not any shared ones behind its elements' energies and its competing phases."]}}